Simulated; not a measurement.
{"formula": "FeZrBr7", "space_group": "Pc", "property": "magnetic ground state among collinear orders", "method": {"name": "r²SCAN+U+rVV10 (U = 2.5 eV on Fe)", "program": "dft", "known_error": "On oxides and halides with a U in our tests, it told rightly whether a magnet has a net moment or is an antiferromagnet in 158 of 184, missed measured ordered moments by 0.3 μB on average, and gave an order to 10 of 11 that really have none. Its competing phases and elements may have used any of our builds. Put on one zero, their energies agreed within 0.13 meV per atom in nine of ten, but about one magnetic run in fifty ended in another state."}, "notes": ["The moments are spins alone, and a site's is that within a sphere whose radius is about 0.4 of its atom's shortest bond.", "A label such as Br1 counts that element's sites, in the structure's order.", "In our tests on five chlorides and bromides, the gap in r²SCAN with a U was up to 1.5 eV too narrow."], "caution": "Some of these results are doubtful; see the notes after them.", "structure": {"cell": {"a": 6.732, "b": 6.294, "c": 15.191, "beta": 103.79}, "sites": [["Fe", "2a", 0, 0.1068, 0], ["Zr", "2a", 0.2978, 0.5278, 0.1478], ["Br", "2a", 0.0186, 0.2701, 0.4934], ["Br", "2a", 0.1598, 0.2336, 0.749], ["Br", "2a", 0.3281, 0.2618, 1.0027], ["Br", "2a", 0.5021, 0.2798, 0.2614], ["Br", "2a", 0.5762, 0.2483, 0.6141], ["Br", "2a", 0.7508, 0.2138, 0.8788], ["Br", "2a", 0.945, 0.2692, 0.1348]], "relaxed_in": "r²SCAN+U+rVV10 (U = 2.5 eV on Fe)", "starting_structure": "a calculated one from the Open Quantum Materials Database"}, "values": {"magnetic_order": "antiferromagnetic", "kind_of_order_is_decided_in_this_method": true, "net_moment_μB_per_formula_unit": 0.0, "site_moments_μB": {"Fe": [3.84, -3.84], "Br1": [0.11, -0.11], "Br3": [0.12, -0.12], "Br6": [0.2, -0.2], "Br7": [0.12, -0.12]}, "list_of_orders": [{"order": "the ground state's order (spins opposed in none of the Fe–Fe pairs at 6.29 Å, all at 6.73 Å and none at 7.71 Å)", "energy_meV_per_magnetic_atom": -2.0}, {"order": "spins opposed in none of the Fe–Fe pairs at 6.29 Å, all at 6.73 Å and half at 7.71 Å", "energy_meV_per_magnetic_atom": -1.9}, {"order": "spins opposed in none of the Fe–Fe pairs at 6.29 Å, all at 6.73 Å and all at 7.71 Å", "energy_meV_per_magnetic_atom": -1.7}, {"order": "spins opposed in all of the Fe–Fe pairs at 6.29 Å, all at 6.73 Å and all at 7.71 Å", "energy_meV_per_magnetic_atom": -0.5}, {"order": "parallel spins", "energy_meV_per_magnetic_atom": 0}]}, "ground_state": {"method": "r²SCAN+U+rVV10", "program": "dft", "energy_above_hull_meV_per_atom": 63}, "notes_on_the_results": {"notes": ["By their coarse meshes of k-points, the list's energies can be several meV off.", "The crystal's relaxation moved far from the starting structure.", "Spins are parallel out to 6.29 Å, and opposed in all of the Fe–Fe pairs at 6.73 Å and in none at 7.71 Å. The spins form alternating (100) layers, 6.5 Å apart. With its spins parallel, the net moment is 5.00 μB per formula unit, which counts the spin outside the spheres too.", "This is the lowest state found from 18 collinear starts. The list's distances and energies, per Fe, are from rougher runs with fewer k-points, on the structure relaxed from parallel spins. With the full k-points, and relaxed only where that promised a gain, this state lies 2.0 meV per Fe below parallel spins. Relaxing this order promised next to no gain, so its structure is the one to which the parallel start relaxed. The list leaves out further states, from −0.3 up."]}}